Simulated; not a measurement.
{"formula": "Tl3Br7F", "space_group": "Cm", "property": "one free layer's structure and bands, and the energy to peel it off the crystal", "method": {"name": "r²SCAN+rVV10", "program": "dft", "known_error": "In our tests its exfoliation energies lay within the wide scatter of measurements for three crystals and 35% under the one measurement for a fourth, and of gapless layers only graphene has been compared, whose work function it put 0.3 eV too low."}, "notes": ["The layer is polar, so its work functions are for its lower face and then its upper one, by the heights in its structure.", "The layer's values leave out spin–orbit coupling.", "The shortest contact between the crystal's layers is Br–Br.", "The layer was relaxed with about 14 Å of vacuum between its images, keeping its symmetry, and wasn't tested for distortions or unstable vibrations. Its cell is converged to about 0.3% by its stress, with any steps made between relaxations in fixed cells.", "The space group and the ground state are the bulk crystal's, as are the sizes of the errors in the later notes, though their warnings about the method hold for the layer too.", "The remaining notes are on the crystal's structure and ground state.", "Without a U, r²SCAN+rVV10 can turn an insulating oxide or halide with moments into a metal.", "r²SCAN+rVV10 can give a metal moments that are too large, or that the real one lacks, and can choose the wrong order."], "caution": "Some of these results are doubtful; see the notes after them.", "values": {"exfoliation_energy_meV_per_Å2": 11.1, "exfoliation_energy_meV_per_atom": 55, "exfoliation_energy_from_a_better_stacking_meV_per_Å2": 11.5, "layer_band_gap_eV": 0.0, "layer_states_at_fermi_level_per_eV_per_atom": 0.26, "layer_work_function_eV": [6.31, 6.21], "layer_step_in_vacuum_level_eV": 0.1, "layer_magnetic_order": "none", "layer_thickness_between_outermost_nuclei_Å": 3.34, "layer_strain_when_freed_percent": {"least": -0.1, "greatest": 0.2}, "layer_spacing_in_the_crystal_Å": 6.22, "shortest_contact_between_layers_Å": 3.61}, "structure": {"free_layer": {"layer_group_in_its_standard_setting": "cm11", "cell": {"a": 7.845, "b": 7.969, "gamma": 119.49}, "columns": ["element", "x", "y", "height_Å"], "atoms": [["Tl", 0.5089, 0.507, -0.014], ["Tl", 0.9981, 0.507, -0.014], ["Tl", 0.9984, 0.9968, 0.344], ["Br", 0.673, 0.346, -1.672], ["Br", 0.1669, 0.3337, -1.659], ["Br", 0.175, 0.8303, -1.433], ["Br", 0.6553, 0.8303, -1.433], ["Br", 0.3286, 0.6572, 1.648], ["Br", 0.3848, 0.2093, 1.672], ["Br", 0.8245, 0.2093, 1.672], ["F", 0.8205, 0.641, 0.961]], "relaxed_in": "r²SCAN+rVV10"}, "bulk_crystal": {"cell": {"a": 12.485, "b": 7.851, "c": 8.898, "beta": 129.22}, "sites": [["Tl", "2a", 0, 0, 0], ["Tl", "4b", 0.2384, 0.2543, 0.518], ["Br", "2a", 0.0296, 0, 0.3689], ["Br", "2a", 0.4396, 0, 0.6773], ["Br", "2a", 0.5351, 0, 0.352], ["Br", "4b", 0.2208, 0.2605, 0.2018], ["Br", "4b", 0.2771, 0.2507, 0.8505], ["F", "2a", 0.8779, 0, 0.6412]], "relaxed_in": "r²SCAN+rVV10", "starting_structure": "a calculated one from the Alexandria database"}}, "ground_state": {"method": "r²SCAN+rVV10", "program": "dft", "energy_above_hull_meV_per_atom": 79, "magnetic_order": "ferromagnetic", "kind_of_order_is_decided_in_this_method": false}, "notes_on_the_results": {"notes": ["By an estimate from runs of rigid layers, the crystal would gain 0.4 meV/Å² by sliding its layers to another stacking.", "The crystal's moments died in the free layer, and its values are without them. A run can lose moments even where they would lower its energy, so the layer may still be magnetic.", "The remaining notes are on the crystal's structure and ground state.", "The magnetic order is undecided, since the lowest states are too close to rank with confidence.", "The ground state's Fermi level lies about 0.6 eV above a gap of about 0.4 eV, with 1 electron between them for every 11 atoms.", "By the formula's charges, its Tl has a partly filled s shell, so in the real crystal those ions may split into two valences, and have no moments. In our tests the lowest forms of BaBiO₃, SrBiO₃ and BiO₂ had two Bi sites and no moments."]}, "run_times": {"this_property": ["r²SCAN+rVV10 single point, 10 runs (11 atoms): from 14 s (49 k-points, cell with vacuum) to 3.3 min (539 k-points, spin-polarised) on 16 vCPUs (Intel Xeon), summing to 21 min.", "r²SCAN+rVV10 relaxation in a fixed cell, 5 runs (11 atoms, 49 k-points, cell with vacuum): from 11 s (4 steps) to 78 s (spin-polarised, 10 steps) on 16 vCPUs, summing to 3.5 min.", "r²SCAN+rVV10 single point with band energies (11 atoms, 49 k-points, bands at 104 k-points, cell with vacuum): 53 s on 16 vCPUs (Intel Xeon).", "Together these used 6.7 vCPU-hours."]}}